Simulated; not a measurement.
{"material": "Fm-3m YP(100) on Fm-3m HoAs(100)", "family": "joints between two conductors", "design": {"substrate": "HoAs", "film": "YP", "fit": 1}, "method": "One abrupt interface between two stoichiometric slabs in vacuum, at 0 K, with the film strained to the substrate. Indices are on the axes of each space group's standard setting. Each crystal was relaxed beforehand in r²SCAN+rVV10 in VASP. The learned potential PET-MAD ranked its faces and endings, and with D3 chose the arrangement, and but for magnetic metals and some other magnets set the film's thinning and inner displacements and each slab's far face, which DFT holds as they are. r²SCAN+rVV10 in our DFT code (PAW, 480 eV, dipole correction) relaxed up to 6 Å on each side of the interface, and the same atoms of each slab alone, for up to three pairs of endings. The values are those of the pair with the highest work of separation less the cost of its two cuts, which is the potential's less what the bare slabs gain in DFT.", "check_against_measurements": {"summary": "The works were compared with published values for 30 pairs. The 6 pairs of solid elements, whose values rest on estimated surface energies, were 0.27 J/m² off (root mean square), but the 24 of a metal on a carbide, nitride or boride, mostly measured as liquid drops and then raised by 28% (the median by which the solid metals' calculated surface energies exceed their liquids' measured surface tensions), were 1.3 J/m² too high on average, and their differences hardly beat predicting none (1.15 against 1.26 J/m²). The work functions of 41 faces, nearly all of elements, were 0.31 eV off, and 0.11 eV too low on average. Works between other compounds, and the distance, are unchecked. About a fifth of the library was added after this comparison: most of its magnets, ordered alloys and semimetals, every crystal of over 24 atoms, and those with Pr, Nd or a noble gas.", "properties": {"work of separation": {"bar": "missed, with an error in a change of 1.18 J/m², against a bar of 0.45 and 1.44 for predicting no change", "least_change_taken_as_resolved": "1.45 J/m²"}, "contact potential": {"bar": "missed, with an error in a change of 0.41 eV, against a bar of 0.30 and 0.82 for predicting no change", "least_change_taken_as_resolved": "0.45 eV"}}}, "known_limit": "Where our DFT code holds a lanthanide's 4f shell in the core, it uses pslibrary's PAW files with an added f projector. That projector was set by agreement with VASP, so a repeat in VASP isn't wholly independent.", "warnings": ["The 4f electrons of Ho are held in the core, as for a trivalent atom, by pslibrary's PAW files with an added f projector that was set by agreement with VASP.", "Nothing tests how far the two crystals would react in time, or whether this interface could be grown. Other faces, endings or oxygen contents can give very different values."], "caution": "Some of these results are doubtful; see the notes after them.", "substrate": {"formula": "HoAs", "space_group": "Fm-3m", "lattice_lengths_A": [5.763, 5.763, 5.763], "face": "(100)", "cells_in_the_ending": 1, "outer_planes_before_relaxing": "HoAs, HoAs at 2.9 Å", "on_the_relaxed_bare_face": "each element's outermost atom lies at a depth of 0.0 Å for As and 0.2 Å for Ho", "bare_work_function_eV": 4.04}, "film": {"formula": "YP", "space_group": "Fm-3m", "lattice_lengths_A": [5.67, 5.67, 5.67], "face": "(100)", "cells_in_the_ending": 1, "outer_planes_before_relaxing": "YP, YP at 2.8 Å", "on_the_relaxed_bare_face": "each element's outermost atom lies at a depth of 0.0 Å for P and 0.1 Å for Y", "note": "The lattice lengths are the unstrained crystal's, and the bare levels the strained film's.", "bare_work_function_eV": 4.09}, "fit": "1 cell of YP(100) on 1 of HoAs(100), with [01-1] along [011], in 16.6 Å² and 18 atoms; the film is strained by +1.7% and +1.7% in the plane and −0.2% along its normal", "values": {"work_of_separation_J_per_m2": 1.92, "shortest_distance_across_A": 2.82, "contact_potential_eV": 0.06}, "standard_errors": {"contact_potential_eV": 0.07}, "definitions": {"work_of_separation_J_per_m2": "The energy to part the interface into two relaxed slabs, with the film still strained.", "shortest_distance_across_A": "The shortest distance between an atom of the substrate and one of the film.", "contact_potential_eV": "The film's work function less the substrate's, on the bare faces that join.", "standard_errors": "Rough allowances for tied endings, a field in a slab, charge in r²SCAN's bands or a semimetal's gap on the k-mesh. They aren't statistical, and leave out the method's own error."}, "search": ["the learned potential PET-MAD, with D3's dispersion, relaxed 32 placings, and has a work of separation of 1.86 J/m² for this one", "HoAs ends, before relaxing and in one cell of its face, in HoAs, HoAs at 2.9 Å", "YP ends, before relaxing and in one cell of its face, in YP, YP at 2.8 Å", "the potential has no spin, and was given Y in place of Ho"], "other_endings": [], "bonding": "shortest distance across 2.82 Å (P–Ho, the film's atom first); contacts within 1.17 times their covalent radii and 0.7 Å of both atoms' shortest: P–Ho 6.0 per nm² at 2.82 Å, Y–As 6.0 per nm² at 2.89 Å", "structure": {"cell_A": [[4.075, 0.0, 0.0], [0.0, 4.075, 0.0], [0.0, 0.0, 36.0]], "symbols": "Ho As Ho As Ho As Ho As Y P Y P Y P Y P Y P", "substrate_atoms": 8, "positions_from_the_learned_potential_A": [[2.04, 2.04, 6.68], [4.07, 0.01, 6.54], [4.07, 0.0, 9.48], [2.04, 2.04, 9.51], [2.04, 2.04, 12.4], [0.0, 0.0, 12.4], [0.0, 0.0, 15.32], [2.04, 2.04, 15.29], [2.05, 2.04, 29.35], [0.01, 0.0, 29.46], [0.01, 4.07, 26.63], [2.04, 2.04, 26.6], [2.05, 2.04, 23.8], [0.01, 4.07, 23.8], [0.01, 4.07, 20.97], [2.04, 2.04, 20.98], [2.05, 2.04, 18.18], [0.0, 0.0, 18.15]], "relaxed_positions_A": [[2.04, 2.04, 6.68], [4.07, 0.01, 6.54], [4.07, 0.0, 9.48], [2.04, 2.04, 9.51], [2.04, 2.04, 12.4], [0.0, 0.0, 12.4], [0.0, 0.0, 15.32], [2.04, 2.04, 15.29], [2.05, 2.04, 29.35], [0.01, 0.0, 29.46], [0.01, 4.07, 26.63], [2.04, 2.04, 26.6], [2.05, 2.04, 23.8], [0.01, 4.07, 23.8], [0.01, 4.07, 20.97], [2.04, 2.04, 20.98], [2.05, 2.04, 18.18], [0.0, 0.0, 18.15]], "largest_force_eV_per_A": 0.075}, "notes_on_the_results": {"warnings": ["HoAs has few states at its Fermi level, which its faces, strain or doping can therefore move, and it's calculated without spin–orbit coupling.", "YP has few states at its Fermi level, which its faces, strain or doping can therefore move, and it's calculated without spin–orbit coupling. On this k-mesh its slab shows a gap of 0.13 eV, within which that level is unsure, and the standard errors allow half of it."]}, "run_times": ["structure search with the learned potential PET-MAD and D3 (18 atoms): 66 s on 16 vCPUs (AMD EPYC).", "r²SCAN+rVV10 relaxation of a slab in our DFT code, 3 runs (8 to 18 atoms): 16 to 17 s each on 16 vCPUs (AMD EPYC).", "r²SCAN+rVV10 single point of a slab in our DFT code, 3 runs (8 to 18 atoms): 13 to 48 s each on 16 vCPUs (AMD EPYC)."]}